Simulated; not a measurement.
{"formula": "Sc", "space_group": "P6_3/mmc", "property": "sound speeds, the Debye temperature, and rough estimates of the thermal conductivity", "method": {"name": "Christoffel's equation for sound, starting from the crystal as relaxed in RPBE", "program": "dft", "run_in": "RPBE", "by_quantity": ["Debye temperature, longitudinal speed of sound, transverse speed of sound: RPBE, from the elastic constants"], "in_general": "The elastic constants, from strained cells in the ground state's own method, give the speeds and the Debye temperature. Cahill's model gives the conductivity of a glass, and Slack's formula a rough one for the crystal, with no scattering calculated and the anharmonicity guessed from Poisson's ratio. In our test on 51 measured crystals, with r²SCAN's elastic constants, Slack's was typically off by a factor of 2.6, either way. The ground state's own program gives the stresses. Our own scripts fit the elastic constants to them, and apply the published formulas.", "as_run": ["The extrapolation takes each constant to change with the square of the strain."]}, "values": {"longitudinal_sound_speed_of_a_polycrystal_in_km/s": 5.45, "shear_sound_speed_of_a_polycrystal_in_km/s": 3.02, "Debye_mean_of_the_sound_speeds_in_km/s": 3.35, "highest_sound_speed_in_any_direction_in_km/s": 5.65, "lowest_sound_speed_in_any_direction_in_km/s": 2.52, "acoustic_impedance_of_a_polycrystal_in_MRayl": 15.8, "Debye_temperature_from_the_elastic_constants_in_K": 338, "least_lattice_thermal_conductivity_at_300_K_by_Cahill's_model_in_W/(m_K)": 0.67, "lattice_thermal_conductivity_at_300_K_by_Slack's_formula_in_W/(m_K)": null}, "structure": {"cell": {"a": 3.341, "c": 5.315}, "sites": [["Sc", "2c", "1/3", "2/3", 0.25]], "relaxed_in": "RPBE", "starting_structure": "a measured one from the Crystallography Open Database"}, "notes_on_the_results": {"notes": ["Sound, from the elastic constants by the DFT code's RPBE: in a polycrystal 5.45 km/s lengthwise and 3.02 in shear, from a bulk modulus of 50.8 GPa, a shear modulus of 26.6 GPa and a density of 2.91 g/cm³. Its acoustic impedance is 15.8 MRayl.", "The three waves' speeds in km/s are 5.45, 3.37 and 3.11 along a; 4.83, 3.37 and 3.37 along c. Over all directions they range from 2.52 to 5.65.", "Debye temperature: 338 K, from a mean speed of 3.35 km/s, which is over the single crystal's directions and weights the slowest waves most.", "Cahill's model gives 0.67 W/(m K) at 300 K for the conductivity that its lattice would have as a glass, which is roughly the least that it could have.", "In RPBE it is a metal, whose electrons carry and scatter heat, so Slack's estimate is left out.", "Elastic constants in GPa (atoms relaxed under strains of about 2% and 1%, extrapolated to zero strain, x along a and y in the plane of a and b): C₁₁ = 86.3, C₁₂ = 30.1, C₁₃ = 39.4, C₃₃ = 67.8, C₄₄ = 33.0.", "The extrapolation takes each constant to change with the square of the strain. For its size, C₃₃ changes most: it is 79.5 GPa under strains of about 2%, and 70.7 under 1%.", "The softest strain's stiffness, which is the constants' least eigenvalue, is 45.4 GPa under strains of about 2%, 34.8 under 1%, and 31.3 when extrapolated. The extrapolation is least sure for whatever changes much with the strain.", "A metal's strains are usually 2%, and under smaller ones its constants can depend more on the k-mesh."]}, "run_times": {"this_calculation": ["RPBE relaxation in a fixed cell for the elastic constants, 5 runs (2 atoms, 9,216 k-points, spin-polarised): from 4 s (1 step) to 41 s (3 steps) on 16 vCPUs (AMD EPYC), summing to 90 s.", "RPBE relaxation in a fixed cell for the elastic constants, 4 runs (2 atoms, 9,216 k-points, spin-polarised): from 33 s (1 step) to 5.1 min (3 steps) on 4 vCPUs (Intel Xeon), summing to 9.9 min.", "Together these used 64 vCPU-minutes."]}}